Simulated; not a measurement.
{"formula": "Ac4Co3FeO12", "space_group": "P-1", "property": "Bader charges", "method": {"name": "r²SCAN+U (U = 2.3 eV on Co and 2.5 eV on Fe), with Bader's analysis of the density", "program": "our DFT code", "known_error": "In our tests on over 100 crystals, our DFT code's and VASP's mean charges of an element differed by 0.01 e in the median, and by about 0.3 e at most, in perchlorates, where our DFT code's match a calculation with all the electrons."}, "notes": ["Sites are numbered by element in the order of the structure's list, and are given only where an element's atoms differ by 0.05 e or more.", "A Bader charge is not an oxidation state: in a salt it's usually smaller, and in an alloy it also counts how the atoms share the space.", "Our own script averages the atoms' charges, and gives any maximum of the density on a bond between two like atoms of a non-metal or metalloid to those atoms.", "The values leave out spin–orbit coupling.", "The remaining notes are on the crystal's structure and ground state.", "In our tests on oxides, the gap in r²SCAN with a U missed measured ones by 0.5 eV on average, and was about as often too wide as too narrow.", "r²SCAN+U can choose the wrong magnetic order, or give one to a crystal that really has none."], "values": {"mean_charges_e": {"Co": 1.53, "Fe": 1.9, "Ac": 2.29, "O": -1.3}, "charges_of_unlike_sites_e": {"Co1": 1.46, "Co2": 1.51, "Co3": 1.61}, "mean_basin_volumes_Å3": {"Co": 7.3, "Fe": 7.0, "Ac": 19.4, "O": 11.3}}, "structure": {"cell": {"a": 5.532, "b": 5.555, "c": 7.87, "alpha": 90.05, "beta": 89.81, "gamma": 89.97}, "sites": [["Co", "1a", 0, 0, 0], ["Co", "1b", 0, 0, 0.5], ["Co", "1e", 0.5, 0.5, 0], ["Fe", "1h", 0.5, 0.5, 0.5], ["Ac", "2i", -0.0008, 0.4975, 0.2492], ["Ac", "2i", 0.5013, 0.0012, 0.751], ["O", "2i", -0.0019, 0.0226, 0.2553], ["O", "2i", 0.2315, 0.7362, 0.4876], ["O", "2i", 0.2503, 0.266, 0.99], ["O", "2i", 0.264, 0.2313, 0.5098], ["O", "2i", 0.2651, 0.749, 0.0123], ["O", "2i", 0.4979, 0.5211, 0.7526]], "relaxed_in": "r²SCAN+U (U = 2.3 eV on Co and 2.5 eV on Fe)", "starting_structure": "a guess, made by putting other elements into another crystal's structure, and relaxing or resizing it with learned potentials"}, "ground_state": {"method": "r²SCAN+U", "program": "our DFT code", "energy_above_hull_meV_per_atom": 6, "magnetic_order": "ferromagnetic"}, "run_times": {"this_property": ["Our DFT code, r²SCAN+U single point with Bader charges (20 atoms, 196 k-points, spin-polarised): 3.3 min on 16 vCPUs (Intel Xeon)."]}}